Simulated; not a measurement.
{"property": "capture of carriers at a defect's level", "host": "rock-salt MgO", "formula": "MgO", "space_group": "Fm-3m", "defect": "Pd on a site of Mg", "symbol": "Pd_Mg", "level": "(0/-1)", "series": ["Capture at the levels of Pd_Mg in rock-salt MgO", "Capture at the (0/-1) level of Pd_Mg in rock-salt MgO, alone and with a neighbouring defect", "Capture at the (0/-1) level of defects on a site of Mg in rock-salt MgO", "Capture at the (0/-1) level of Pd on a cation's site, in several hosts"], "method": "Every value is calculated by DFT, and not measured, in our plane-wave PAW DFT code. Each is under its method's name: the screened hybrid HSE06; DD-r²SCAN, which is r²SCAN with a share of 1/ε∞ = 0.333 of unscreened exact exchange; the middle-range hybrid HISS; or plain r²SCAN, whose gap is too narrow. The cell has 160 sites, on r²SCAN's lattice, with one mean-value k-point and smooth cutoffs centred on 510 eV (HSE06 and HISS) and 540 eV (DD-r²SCAN and r²SCAN). Each charge's start came from a search of many sites, shapes and spins in r²SCAN and HSE06. HSE06 relaxed those starts. To find two states that a downhill path joins, one charge's structure is then given the other charge and relaxed. Each method relaxed both states at those spins, and followed each along the line through the minima, with closed shells kept unpolarised. Lower electronic states were searched for at both minima's structures, and not at the other points. The points take a looser SCF tolerance than the default, which moved a test's energy by under 0.2 meV. Where the carrier leaves its orbital on the defect, the difference of the two curves is extended as a straight line. Levels have Kumagai and Oba's correction (Phys. Rev. B 89, 195205), and count from that method's own band edges. The ions beyond the cell are added, as a second vibration that a point charge displaces, to the relaxation energies, Huang–Rhys factors, light, barriers and cross-sections. Cross-sections follow Alkauskas, Yan and Van de Walle (Phys. Rev. B 90, 075202), on each method's anharmonic curves. All take HSE06's electron–phonon coupling with the bands within 26 meV of the edge, uncorrected for the cell's charge, and a point charge's Sommerfeld factor at HSE06's harmonic mean mass. That analysis is by our own code. There is no spin–orbit coupling, dispersion term, vibrational entropy or narrowing of the gap by vibrations.", "lab_check": {"result": "This kind missed most of the marks that were set before it was compared with measurements. Only its levels passed. The figures are HSE06's, mostly for Si, Ge and GaN, and no gate oxide or silicon nitride was checked.", "levels": "Passed in HSE06 and DD-r²SCAN, and missed in the other two. 55 of 57 were found, and missed by 0.13 eV on average (10% of the gap), and by up to 0.67. DD-r²SCAN's missed by 0.13, HISS's by 0.18 and r²SCAN's by 0.28. Differences within a host missed by 0.14 eV, which is 90% of their mean size, though those over 0.2 eV had the right sign in 93% of pairs. The only three in oxides (Ga₂O₃ and ZnO) were all about 0.4 eV too shallow (34 to 71% of their depth). HSE06's gaps of GaN and AlN are 8% too narrow, and the other hybrids' 5 to 16% too wide. Oxides' gaps may be further off.", "relaxation_energies": "Missed. 20 were too large by 0.17 eV on average (53% of the measured mean), as an offset and not a factor, and the other hybrids' were larger still. In GaN about 0.07 eV of that comes from how the measured ones are defined. Changes within a host were good to 28%, and those over 0.1 eV had the right sign in 96% of pairs. Ten phonon energies were 37% too low, largely as they leave out the ions beyond the cell.", "light": "Missed. All 16 energies were too low, by 0.45 eV on average (17%; DD-r²SCAN's missed by 12% and HISS's by 11%) and by up to 1.3 in ZnO, though changes over 0.2 eV within a host all had the right sign. Ten widths in GaN were within 11% on average, but their order was unreliable.", "cross_sections": "Missed badly. 30 of 44 got a value. The 16 that release under three times their relaxation energy were off by a median factor of 10, and by up to 10⁵. The other 14 were off by a median factor of about 6,000, and by up to 10¹⁰ or more, nearly all too low, as were all 7 at attractive centres.", "barriers": "Missed. The cross-sections' own had a value for only 11, which missed by 0.02 eV on average, or as much as their size. Of the 16 classical barriers on the curves, 8 were under 0.1 eV, and the rest were 0.12 to 2.3 eV. So a high barrier or a small cross-section here doesn't show that the real capture is slow."}, "known_error": "A random sample, of 69 levels of 25 defects, was repeated in HSE06 in a cell about twice as large, at one k-point. In gaps over 2 eV the levels moved by 0.3% of the gap on average, the relaxation energies by 1.5% of their mean and the barriers by 5% of theirs. In narrower gaps those were 1.3%, 7% and 27%, the last mostly in a few cases. Cross-sections typically moved under twofold, but at worst by over 10⁵ (in Ge). By the later, fuller set of those repeats, about one in nine distances between the minima, and one in seven Huang–Rhys factors, moved by 10% or more. Searching 26 crossings in all coordinates changed their barriers by about 20% of their mean, and lowered 5 by over 0.1 eV. In a small cell, VASP's HSE06 repeated 172 sums of the two relaxation energies to 0.3% of their mean in the wider gaps, and to 0.5% in the narrower. In one more it ended in another electronic state, and was 55% higher. A barrier that rests on an extended curve is rough. Searching 47 defects again, with three times the random moves, found a state that was over 0.1 eV lower at 5 of their 154 stable charges (3%), all in oxides.", "definitions": "Q is the mass-weighted distance along the straight line from the higher charge's minimum (x = 0) to the lower's (x = 1). A charge's relaxation energy is its energy at the other's structure above its own minimum. Its phonon energy is from the cell's curvature along Q about that minimum, and its Huang–Rhys factor counts the phonons in its relaxation. A barrier on the curves is the least classical energy at which the two states meet, with the carrier at its band's edge. Tunnelling or a crossing off the line can make a real activation energy far lower, and a repulsive centre's field adds to it. Marcus's is (released − λ)²/4λ, for the mean relaxation energy λ, where the two are within twofold. A capture is inverted if it releases more than the final charge's relaxation energy. Light's energies are vertical ones, between the level and that band's edge. They're given where they lie in the gap and both charges keep the carrier on the defect, and don't show that it glows. A width is at half height, for a Gaussian. It takes one vibration along the line for all those in the cell, and so is narrower than they would give wherever soft and stiff ones both take part. A cross-section is for direct capture by many phonons alone, into one final structure, and is the coefficient over √(3kT/m), with the density-of-states mass. It leaves out capture through excited or hydrogen-like states, other vibrations, Auger capture and light, so a real one can be far larger. The carrier is taken to be in its band, though many oxides trap holes by themselves. A host's atom between the sites, with an empty site beside it, has sometimes just swung aside by about 1 Å, with its bonds whole. A small v is a vacancy.", "band_gap_eV": {"HSE06": 6.54, "DD-r²SCAN": 8.62, "HISS": 7.81, "r²SCAN": 5.69}, "level_above_valence_band_eV": {"HSE06": 4.25, "DD-r²SCAN": 5.46, "HISS": 4.88, "r²SCAN": 3.68}, "distance_between_the_minima_u½Å": {"HSE06": 1.51, "DD-r²SCAN": 1.53, "HISS": 1.52, "r²SCAN": 1.5}, "longest_move_of_an_atom_Å": {"HSE06": 0.18, "DD-r²SCAN": 0.18, "HISS": 0.18, "r²SCAN": 0.18}, "part_of_each_relaxation_energy_from_ions_beyond_the_cell_eV": 0.42, "states": [{"charge": 0, "net_spin_μB": 2, "structure_in_HSE06": "One Pd lies on a 6-fold site of Mg, with 6 O at 2.20 Å.", "relaxation_energy_eV": {"HSE06": 1.34, "DD-r²SCAN": 1.42, "HISS": 1.43, "r²SCAN": 1.28}, "phonon_energy_meV": {"HSE06": 59, "DD-r²SCAN": 61, "HISS": 62, "r²SCAN": 58}, "Huang_Rhys_factor": {"HSE06": 20.0, "DD-r²SCAN": 21.0, "HISS": 21.0, "r²SCAN": 20.0}}, {"charge": -1, "net_spin_μB": 1, "structure_in_HSE06": "One Pd lies on a 6-fold site of Mg, with 6 O at 2.24 to 2.38 Å.", "relaxation_energy_eV": {"HSE06": 1.38, "DD-r²SCAN": 1.47, "HISS": 1.48, "r²SCAN": 1.31}, "phonon_energy_meV": {"HSE06": 60, "DD-r²SCAN": 61, "HISS": 62, "r²SCAN": 58}, "Huang_Rhys_factor": {"HSE06": 21.0, "DD-r²SCAN": 22.0, "HISS": 22.0, "r²SCAN": 20.0}}], "electron_capture": {"reaction": "Pd_Mg(0) + e⁻ → Pd_Mg(-1)", "centre": "neutral", "energy_released_eV": {"HSE06": 2.29, "DD-r²SCAN": 3.17, "HISS": 2.93, "r²SCAN": 2.01}, "barrier_rests_on_an_extended_curve_in": "HSE06, DD-r²SCAN, HISS and r²SCAN", "Marcus's_barrier_eV": {"HSE06": 0.16, "DD-r²SCAN": 0.51, "HISS": 0.37, "r²SCAN": 0.1}, "emitted_light_eV": {"HSE06": 0.9, "DD-r²SCAN": 1.7, "HISS": 1.44, "r²SCAN": 0.7}, "its_width_at_0_K_eV": {"HSE06": 0.7, "DD-r²SCAN": 0.73, "HISS": 0.74}, "absorbed_light_that_frees_the_carrier_eV": {"HSE06": 3.62, "DD-r²SCAN": 4.59, "HISS": 4.36, "r²SCAN": 3.29}, "doubts_on_the_cross_section": "With the coupling at Pd_Mg(0) instead, HSE06 gives 1.8e-17 cm².", "direct_multiphonon_cross_section_at_300_K_cm²": {"HSE06": 2.8e-16, "DD-r²SCAN": 4.2e-19, "HISS": 5.4e-18, "r²SCAN": 8.7e-16}, "its_range_among_the_hybrids_in_decades": 2.8, "in_HSE06": {"coupling_eV_per_u½Å": 0.055, "coupling_taken_at": "Pd_Mg(-1)", "Sommerfeld_factor_at_300_K": 1.0, "coefficient_at_300_K_cm³_per_s": 5.5e-09, "cross_section_cm²": {"150 K": 2.8e-16, "450 K": 3.6e-16}, "its_activation_energy_near_300_K_eV": 0.01}}, "hole_capture": {"reaction": "Pd_Mg(-1) + h⁺ → Pd_Mg(0)", "centre": "attractive", "energy_released_eV": {"HSE06": 4.25, "DD-r²SCAN": 5.46, "HISS": 4.88, "r²SCAN": 3.68}, "barrier_on_the_curves_eV": {"DD-r²SCAN": "over 2.5"}, "Marcus's_barrier_eV": {"HSE06": 1.54, "DD-r²SCAN": "over 2.5", "HISS": 2.01, "r²SCAN": 1.1}, "emitted_light_eV": {"HSE06": 2.92, "DD-r²SCAN": 4.03, "HISS": 3.45, "r²SCAN": 2.4}, "its_width_at_0_K_eV": {"HSE06": 0.69, "DD-r²SCAN": 0.72, "HISS": 0.72, "r²SCAN": 0.68}, "absorbed_light_that_frees_the_carrier_eV": {"HSE06": 5.64, "DD-r²SCAN": 6.93, "HISS": 6.37, "r²SCAN": 4.99}, "doubts_on_the_cross_section": "In HSE06 the capture releases over three times its relaxation energy, where one vibration gives far too little, and other routes usually take over. The coupling along the line is very weak, as it is where symmetry forbids it, so other vibrations, or a band just past the edge, may carry the capture. An attractive centre often captures much faster through its hydrogen-like states.", "direct_multiphonon_cross_section_at_300_K_cm²": {"HSE06": "under 1e-24", "DD-r²SCAN": "under 1e-24", "HISS": "under 1e-24", "r²SCAN": "under 1e-24"}, "in_HSE06": {"coupling_eV_per_u½Å": 0.0001, "coupling_taken_at": "Pd_Mg(0)", "Sommerfeld_factor_at_300_K": 15.0}}, "agreement_between_methods": {"the_level_lies": {"in the gap's upper half": "HSE06, DD-r²SCAN, HISS and r²SCAN"}, "the_lower_barrier_on_the_curves_is": {"the electron's": "HSE06, DD-r²SCAN, HISS and r²SCAN"}, "the_electron's_capture_is": {"inverted": "HSE06, DD-r²SCAN, HISS and r²SCAN"}, "the_hole's_capture_is": {"inverted": "HSE06, DD-r²SCAN, HISS and r²SCAN"}, "range_of_λ_among_the_hybrids_as_percent_of_its_mean": 7}, "atoms_in_HSE06": {"orbital_that_takes_the_carrier": "By Löwdin's projections at x = 0.5 and one k-point, which can make like atoms differ, it has 67% on Pd1 (mostly d), 10% on O6 (mostly p) and 10% on O5 (mostly p), and 0% on the half of the atoms that is furthest from the defect.", "bonds_and_near_distances_that_change_most_Å_from_0_to_-1": ["O5–Pd1 2.199 → 2.380", "O6–Pd1 2.199 → 2.380", "O6–Mg4 2.037 → 1.919", "O5–Mg3 2.037 → 1.919", "Mg2–O4 2.036 → 1.986", "O2–Mg1 2.036 → 1.986"], "columns": "atom | place at x = 0, in Å from the defect's middle | move to x = 1, in Å | moments at x = 0 and 1, in μB | Bader charges likewise", "nearest_atoms": ["O1 | 0.00 0.00 2.20 | 0.00 0.00 0.04 | 0.10 0.06 | -1.61 -1.65", "O2 | 2.20 0.00 0.00 | 0.05 0.00 0.00 | 0.10 0.06 | -1.61 -1.65", "O3 | 0.00 0.00 -2.20 | 0.00 0.00 -0.04 | 0.10 0.06 | -1.61 -1.65", "O4 | -2.20 0.00 0.00 | -0.05 0.00 0.00 | 0.10 0.06 | -1.61 -1.65", "O5 | 0.00 -2.20 0.00 | 0.00 -0.18 0.00 | 0.10 -0.01 | -1.61 -1.68", "O6 | 0.00 2.20 0.00 | 0.00 0.18 0.00 | 0.10 -0.01 | -1.61 -1.68", "Mg1 | 4.24 0.00 0.00 | 0.00 0.00 0.00 | 0.01 0.00 | 1.74 1.74", "Mg2 | -4.24 0.00 0.00 | 0.00 0.00 0.00 | 0.01 0.00 | 1.74 1.74", "Mg3 | 0.00 -4.24 0.00 | 0.00 -0.06 0.00 | 0.01 0.00 | 1.74 1.73", "Mg4 | 0.00 4.24 0.00 | 0.00 0.06 0.00 | 0.01 0.00 | 1.74 1.73"]}, "curves_in_HSE06": {"columns": "x | Q in u½Å | the cell's energy in eV above its own minimum, of Pd_Mg(0) | of Pd_Mg(-1). Brackets mark a point that the curve leaves out, as one charge's electrons are changing their state there or before it, and a dash one that wasn't obtained.", "points": ["-1.55 | -2.34 | 2.620 | –", "-1.16 | -1.75 | 1.415 | –", "-0.78 | -1.17 | 0.612 | –", "-0.39 | -0.58 | 0.147 | (1.655)", "0.00 | 0.00 | 0.000 | 0.963", "0.25 | 0.38 | 0.059 | 0.546", "0.50 | 0.76 | 0.234 | 0.242", "0.75 | 1.13 | 0.520 | 0.061", "1.00 | 1.51 | 0.915 | 0.000", "1.38 | 2.09 | 1.721 | 0.140", "1.79 | 2.70 | 2.853 | 0.602", "2.20 | 3.32 | 4.282 | 1.404", "2.63 | 3.97 | 6.065 | 2.607"]}, "host_crystal": {"primitive_cell_Å": ["2.1019 -2.1019 0.0000", "-2.1019 0.0000 -2.1019", "2.1019 2.1019 0.0000"], "supercell_matrix": [[1, 4, 5], [-1, -2, 3], [3, -2, -1]], "nearest_image_Å": 12.6, "means_over_directions_in_r²SCAN": {"optical_permittivity": 3.01, "static_permittivity": 9.8, "mean_longitudinal_optical_phonon_meV": 89}, "masses_of_one_band_and_valley_in_HSE06": {"electron": {"density_of_states": 0.36, "harmonic_mean": 0.36}, "hole": {"density_of_states": 2.3, "harmonic_mean": 0.86}}}, "run_times": ["HSE06 relaxation and search for lower electronic states in our DFT code, 3 runs (160 atoms): 25 to 30 s each on one H100.", "HSE06 in our DFT code: both charges' relaxations, the points of both curves, and the searches for lower electronic states (160 atoms): 224 s on one H100.", "HSE06 relaxation of the perfect supercell, and band edges in the primitive cell, in our DFT code (160 atoms): 14 s on one H200.", "HSE06 electron–phonon couplings with the band edges in our DFT code (160 atoms): 139 s on one H100.", "DD-r²SCAN in our DFT code: both charges' relaxations, the points of both curves, and the searches for lower electronic states (160 atoms): 262 s on one H100.", "DD-r²SCAN relaxation of the perfect supercell, and band edges in the primitive cell, in our DFT code (160 atoms): 20 s on one H200.", "HISS in our DFT code: both charges' relaxations, the points of both curves, and the searches for lower electronic states (160 atoms): 253 s on one H100.", "HISS relaxation of the perfect supercell, and band edges in the primitive cell, in our DFT code (160 atoms): 35 s on one H200.", "r²SCAN in our DFT code: both charges' relaxations, the points of both curves, and the searches for lower electronic states (160 atoms): 968 s on 32 vCPUs (AMD EPYC 9755).", "r²SCAN relaxation of the perfect supercell, and band edges in the primitive cell, in our DFT code (160 atoms): 13 s on 32 vCPUs (AMD EPYC)."]}